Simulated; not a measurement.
{"material": "amorphous SiO₂/largely crystalline HfO₂ with an oxide layer of 50% Mg and 50% Th", "family": "dipole layers between amorphous silica and largely crystalline hafnia", "design": {"dopant": "Th", "codopant": "Mg", "share": 50}, "added_cations_1e14_per_cm2": {"Mg": 3.63, "Th": 3.63}, "method": "Learned potentials made this structure. NEP89 quenched the two films, and PET-MAD relaxed them, and then, with every mass set to 25 u, melted the middle of the stack at 5000 K, held it at 3200 K for 4.5 ps, cooled it to 1400 K in 9 ps and then to 100 K, and relaxed it. r²SCAN at 500 eV (PAW, Γ point, dipole correction) then relaxed it for up to 12 steps, towards 0.12 eV/Å. Atoms tagged 0 stayed where the potentials put them, and those tagged 2 moved as one body. The undoped stacks' and crystalline oxides' values were calculated beforehand in the DFT code, with the same PAW files. A threshold shift is the vacuum step of a blank, which is the same stack with a layer of HfO₂, less this stack's.", "check_against_measurements": "This method missed its check: for six elements, differences between mean shifts were 0.32 V off, where 0.25 was allowed and predicting no change gives 0.44. That supports a large change's direction, and not its size. The other quantities are unchecked. No measured shift was compared for Th.", "limits": "There is no silicon channel, gate metal or fixed charge, and the layer was put at the interface by hand. The potentials have no explicit long-range electrostatics. PET-MAD's energies favour large dipoles more than r²SCAN's do, so it probably exaggerates differences between layers. The slab's free faces can set its gap. The melt's height is fixed by an assumed volume for each oxide, which the added thickness mostly repeats.", "note": "This is one small glass. Its step scatters from glass to glass by 0.6 to 1.2 V, depending on the layer, so only the mean of many is a prediction. A state's shares are as the DFT code divides it among the atoms, and another division would give other shares.", "zero_of_the_shifts": "The blank only adds HfO₂ to HfO₂, which should shift nothing, yet its vacuum step lies 0.26 ± 0.05 V from that of the stack with no layer, for an unknown cause. So the zero of these shifts is unsure by about that much, and those from the blank were mostly more negative than the measured ones.", "threshold_shift_of_all_cells_V": {"mean": -0.279, "standard_error": 0.066, "cells": 128, "mean_from_the_stack_with_no_layer": -0.014}, "r2SCAN": {"vacuum_step_hafnia_less_silica_eV": -1.13, "slab_gap_eV": 4.436, "highest_filled_state_shares": {"Si": 0.0, "O": 0.95, "Hf": 0.05, "Th": 0.0, "Mg": 0.0}, "lowest_empty_state_shares": {"Si": 0.01, "O": 0.43, "Hf": 0.45, "Th": 0.09, "Mg": 0.02}, "threshold_shift_V": 0.169, "largest_force_left_eV_per_angstrom": 0.074, "dopants": {"Mg": {"effective_coordination_number": 3.87, "oxygen_bond_angstrom": 2.002, "share_of_its_oxygens_on_Si": 0.69, "share_of_its_oxygens_on_Hf": 0.56}, "Th": {"effective_coordination_number": 5.13, "oxygen_bond_angstrom": 2.317, "share_of_its_oxygens_on_Si": 0.65, "share_of_its_oxygens_on_Hf": 0.4}}, "Si_O_Si_bridges": 38, "oxygens_on_one_Si": 20, "O_O_bonds": 0}, "structure_from_the_learned_potentials": {"cell_angstrom": [10.5, 10.5, 29.0], "elements": "Si O Si O O Si Si O Si O O O O Si O Si O O O O Si O Si O O Si Si Si O O O O Si O O Si O O O Si O O O Si O Si O O O O O O O Si Si O O O O O O O Si Si Si O Si O O Si O O Hf Hf Hf Hf Hf O O O Hf Hf O Hf Hf O O O O O O Hf O O O O O O Hf Hf O Hf O O O O O O Hf O O O Hf O Hf O Hf Hf O O O O O Hf O Hf O O O O O Hf Hf O Hf Hf O O O O O O O O O O O Th Th O Mg O O O O O Th O Mg O O Mg Th Mg", "tags": "11110010100100000000010111100001010100101010001010110011000111111111001122212222211122112112121211111212111212122212112122121212122112212111212211111111111111111111", "positions_angstrom": [[7.981, 5.263, 8.717], [8.306, 8.168, 14.706], [1.359, 9.74, 16.28], [10.088, 0.426, 12.173], [0.617, 8.298, 5.81], [5.634, 7.336, 8.49], [0.441, 2.962, 15.551], [6.863, 6.361, 8.94], [8.067, 8.519, 13.145], [8.092, 10.269, 7.886], [0.619, 5.64, 5.945], [5.086, 7.992, 9.845], [3.835, 1.949, 5.319], [0.667, 4.243, 6.775], [4.625, 6.351, 7.664], [8.202, 0.136, 6.291], [4.425, 3.103, 7.561], [7.179, 9.641, 5.48], [0.771, 4.534, 8.374], [8.822, 2.155, 8.52], [4.677, 1.736, 8.399], [8.492, 4.637, 10.143], [8.435, 2.931, 7.153], [2.615, 8.635, 9.669], [8.149, 2.229, 12.541], [5.137, 3.886, 14.788], [3.158, 1.062, 10.827], [1.352, 7.004, 6.406], [7.817, 1.752, 6.168], [5.42, 7.312, 5.318], [9.778, 3.491, 6.453], [0.196, 9.125, 10.367], [3.579, 0.453, 5.962], [8.921, 5.513, 12.62], [2.006, 3.444, 6.343], [3.878, 8.626, 10.712], [9.753, 10.49, 5.811], [1.272, 7.04, 8.039], [3.829, 7.672, 12.059], [5.799, 8.831, 5.884], [4.039, 10.197, 11.151], [2.869, 7.014, 5.857], [6.094, 4.688, 13.691], [7.788, 0.97, 8.934], [6.238, 1.427, 8.723], [0.658, 9.84, 6.307], [9.262, 6.099, 8.137], [2.009, 0.063, 5.753], [9.601, 8.323, 12.548], [0.725, 9.852, 7.916], [8.008, 0.519, 10.479], [7.876, 10.21, 13.137], [3.978, 0.544, 7.54], [3.627, 3.347, 6.165], [0.167, 9.393, 11.963], [1.853, 0.601, 9.96], [5.976, 8.555, 7.477], [4.214, 4.76, 5.566], [7.401, 4.099, 7.676], [1.562, 6.553, 13.863], [3.634, 4.401, 14.508], [4.019, 1.999, 9.843], [9.651, 5.065, 11.236], [0.253, 6.021, 8.804], [8.494, 0.776, 12.002], [5.279, 2.277, 14.723], [1.37, 9.662, 9.393], [6.898, 7.781, 12.428], [4.566, 9.791, 5.401], [4.319, 6.324, 6.061], [5.705, 4.41, 16.254], [0.121, 6.14, 10.415], [6.759, 4.348, 22.15], [9.347, 2.595, 23.249], [4.096, 9.598, 23.242], [2.25, 4.441, 18.296], [9.349, 9.595, 23.246], [8.2, 0.849, 23.674], [5.35, 6.096, 21.666], [2.628, 6.097, 21.861], [1.513, 4.348, 22.153], [5.107, 6.063, 19.521], [3.854, 4.455, 19.73], [7.418, 0.962, 18.049], [9.346, 6.094, 23.248], [5.39, 4.351, 23.625], [0.152, 4.401, 14.701], [1.129, 4.56, 19.907], [0.14, 7.85, 23.615], [3.705, 9.584, 17.995], [3.942, 0.757, 19.938], [1.513, 7.849, 22.145], [7.242, 0.459, 16.049], [8.198, 4.348, 23.677], [1.082, 6.239, 17.874], [0.139, 4.344, 23.623], [1.532, 2.341, 14.487], [8.831, 10.122, 18.601], [2.526, 7.788, 18.223], [2.508, 0.744, 18.516], [5.445, 1.642, 17.742], [6.762, 7.843, 22.147], [1.28, 7.875, 19.912], [2.626, 2.6, 21.865], [3.95, 7.772, 19.691], [2.096, 8.276, 16.029], [6.319, 6.509, 17.819], [0.101, 2.59, 21.667], [4.9, 2.597, 19.542], [7.88, 6.094, 21.855], [6.475, 7.82, 20.062], [5.347, 2.606, 21.665], [6.763, 0.848, 22.147], [2.626, 9.599, 21.853], [10.391, 9.547, 19.625], [5.389, 0.85, 23.614], [2.941, 8.048, 13.906], [5.132, 9.548, 19.572], [8.2, 7.841, 23.674], [1.007, 3.397, 16.993], [7.875, 2.6, 21.86], [2.949, 7.852, 23.672], [6.521, 0.883, 19.965], [4.096, 2.6, 23.251], [9.211, 7.898, 19.924], [1.51, 0.848, 22.147], [1.085, 9.525, 17.921], [2.949, 0.846, 23.672], [8.68, 5.678, 18.739], [0.098, 9.599, 21.661], [5.39, 7.848, 23.618], [7.816, 7.947, 18.413], [7.455, 4.592, 17.606], [2.949, 4.351, 23.682], [4.098, 6.099, 23.251], [10.378, 6.193, 19.562], [5.349, 9.594, 21.658], [2.299, 0.564, 16.392], [8.409, 5.22, 15.879], [6.34, 4.266, 19.533], [0.105, 6.093, 21.668], [6.382, 9.411, 17.985], [0.14, 0.843, 23.621], [7.872, 9.595, 21.865], [2.746, 1.89, 12.146], [3.14, 2.6, 18.32], [8.111, 2.773, 17.829], [5.015, 0.364, 15.825], [8.301, 3.87, 13.993], [1.575, 9.387, 12.756], [2.171, 0.676, 13.601], [9.339, 7.767, 17.138], [1.142, 0.676, 19.948], [3.635, 9.985, 14.317], [0.185, 3.925, 11.763], [0.114, 9.809, 15.309], [10.072, 6.917, 15.342], [4.581, 7.218, 14.693], [5.005, 6.275, 16.313], [3.632, 6.083, 17.753], [9.545, 2.151, 15.323], [8.891, 0.21, 15.054], [1.903, 4.16, 13.131], [5.573, 6.635, 13.073]]}, "structure_after_r2SCAN": {"cell_angstrom": [10.5, 10.5, 29.0], "elements": "Si O Si O O Si Si O Si O O O O Si O Si O O O O Si O Si O O Si Si Si O O O O Si O O Si O O O Si O O O Si O Si O O O O O O O Si Si O O O O O O O Si Si Si O Si O O Si O O Hf Hf Hf Hf Hf O O O Hf Hf O Hf Hf O O O O O O Hf O O O O O O Hf Hf O Hf O O O O O O Hf O O O Hf O Hf O Hf Hf O O O O O Hf O Hf O O O O O Hf Hf O Hf Hf O O O O O O O O O O O Th Th O Mg O O O O O Th O Mg O O Mg Th Mg", "tags": "11110010100100000000010111100001010100101010001010110011000111111111001122212222211122112112121211111212111212122212112122121212122112212111212211111111111111111111", "positions_angstrom": [[7.97, 5.27, 8.689], [7.863, 7.764, 14.459], [0.824, 9.6, 15.99], [9.777, 0.397, 12.278], [0.617, 8.298, 5.81], [5.634, 7.336, 8.49], [0.108, 2.934, 15.356], [6.863, 6.361, 8.94], [7.78, 8.327, 12.951], [8.092, 10.269, 7.886], [0.619, 5.64, 5.945], [5.002, 8.004, 9.793], [3.835, 1.949, 5.319], [0.667, 4.243, 6.775], [4.625, 6.351, 7.664], [8.202, 0.136, 6.291], [4.425, 3.103, 7.561], [7.179, 9.641, 5.48], [0.771, 4.534, 8.374], [8.822, 2.155, 8.52], [4.677, 1.736, 8.399], [8.422, 4.628, 10.114], [8.435, 2.931, 7.153], [2.501, 8.654, 9.665], [7.689, 2.058, 12.54], [4.812, 3.699, 14.65], [3.118, 1.065, 10.82], [1.352, 7.004, 6.406], [7.817, 1.752, 6.168], [5.42, 7.312, 5.318], [9.778, 3.491, 6.453], [0.067, 9.226, 10.368], [3.579, 0.453, 5.962], [8.785, 5.582, 12.557], [2.006, 3.444, 6.343], [3.792, 8.623, 10.654], [9.753, 10.49, 5.811], [1.272, 7.04, 8.039], [3.654, 7.623, 11.946], [5.799, 8.831, 5.884], [3.971, 10.178, 11.129], [2.869, 7.014, 5.857], [5.74, 4.536, 13.535], [7.788, 0.97, 8.934], [6.238, 1.427, 8.723], [0.658, 9.84, 6.307], [9.258, 6.095, 8.12], [2.009, 0.063, 5.753], [9.359, 8.28, 12.44], [0.725, 9.852, 7.916], [7.912, 0.41, 10.434], [7.539, 10.017, 13.032], [3.978, 0.544, 7.54], [3.627, 3.347, 6.165], [-0.076, 9.409, 11.968], [1.798, 0.647, 9.954], [5.976, 8.555, 7.477], [4.214, 4.76, 5.566], [7.401, 4.099, 7.676], [1.396, 6.41, 13.579], [3.365, 4.432, 14.618], [4.009, 1.989, 9.843], [9.549, 5.087, 11.208], [0.245, 6.022, 8.796], [8.182, 0.656, 11.992], [4.781, 2.104, 14.513], [1.287, 9.71, 9.42], [6.652, 7.637, 12.114], [4.566, 9.791, 5.401], [4.319, 6.324, 6.061], [5.452, 4.164, 16.094], [0.084, 6.116, 10.41], [6.232, 4.249, 21.85], [8.82, 2.496, 22.949], [3.569, 9.498, 22.942], [1.805, 4.339, 18.051], [8.822, 9.496, 22.946], [7.673, 0.75, 23.374], [4.823, 5.997, 21.366], [2.101, 5.998, 21.561], [0.986, 4.249, 21.853], [4.642, 5.961, 19.22], [3.378, 4.345, 19.457], [7.058, 0.92, 17.873], [8.819, 5.995, 22.948], [4.863, 4.252, 23.325], [-0.101, 4.414, 14.601], [0.65, 4.482, 19.629], [-0.387, 7.751, 23.315], [3.229, 9.527, 17.66], [3.433, 0.664, 19.598], [0.986, 7.75, 21.845], [6.978, 0.448, 15.88], [7.671, 4.249, 23.377], [0.651, 6.111, 17.548], [-0.388, 4.244, 23.323], [1.246, 2.375, 14.323], [8.345, 9.966, 18.353], [2.074, 7.69, 17.92], [2.003, 0.684, 18.166], [5.112, 1.588, 17.498], [6.235, 7.744, 21.847], [0.81, 7.773, 19.597], [2.099, 2.501, 21.565], [3.476, 7.694, 19.372], [1.625, 8.169, 15.729], [5.872, 6.363, 17.552], [-0.426, 2.491, 21.367], [4.424, 2.498, 19.251], [7.353, 5.995, 21.555], [5.975, 7.733, 19.766], [4.82, 2.507, 21.365], [6.236, 0.749, 21.847], [2.098, 9.5, 21.553], [9.928, 9.42, 19.333], [4.862, 0.75, 23.314], [2.688, 7.974, 13.737], [4.64, 9.472, 19.262], [7.673, 7.742, 23.374], [0.553, 3.2, 16.865], [7.348, 2.501, 21.56], [2.422, 7.753, 23.372], [6.032, 0.749, 19.706], [3.569, 2.5, 22.951], [8.733, 7.802, 19.702], [0.983, 0.749, 21.847], [0.622, 9.407, 17.627], [2.422, 0.747, 23.372], [8.171, 5.58, 18.599], [-0.429, 9.5, 21.361], [4.863, 7.749, 23.318], [7.345, 7.841, 18.169], [7.08, 4.434, 17.427], [2.422, 4.252, 23.382], [3.571, 6.0, 22.951], [9.909, 6.12, 19.253], [4.822, 9.495, 21.358], [1.718, 0.442, 15.997], [8.095, 5.032, 15.732], [5.868, 4.16, 19.312], [-0.422, 5.994, 21.368], [5.9, 9.32, 17.67], [-0.387, 0.744, 23.321], [7.345, 9.496, 21.565], [2.681, 1.876, 12.134], [2.744, 2.503, 17.965], [7.856, 2.676, 17.762], [4.77, 0.164, 15.684], [8.017, 3.851, 13.783], [1.313, 9.398, 12.788], [2.055, 0.708, 13.622], [8.946, 7.572, 17.018], [0.663, 0.574, 19.626], [3.443, 9.868, 14.162], [-0.057, 3.852, 11.74], [-0.498, 9.556, 15.134], [9.732, 6.788, 15.177], [4.318, 7.175, 14.56], [4.532, 5.975, 16.042], [3.186, 5.966, 17.492], [9.214, 2.154, 15.052], [8.55, 0.288, 14.804], [1.724, 4.188, 13.038], [5.338, 6.589, 12.964]]}, "run_times": ["melt and quench of 2 cells with the learned potential PET-MAD, 64 runs (164 atoms): 2,047 to 6,307 s each on 4 vCPUs (AMD EPYC, Intel Xeon).", "r²SCAN relaxation, 128 runs (164 atoms): 174 to 1,179 s each on 16 vCPUs (AMD EPYC, Intel Xeon).", "HSE06 single point, 4 runs (164 atoms): 700 to 747 s each on 16 vCPUs (AMD EPYC)."]}